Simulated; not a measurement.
{"formula": "LaZnAsO", "space_group": "P4/nmm", "property": "point defect", "of": {"defect": "O on As's site"}, "method": {"name": "r²SCAN supercell at one k-point, searched from several starting structures in PBEsol, relaxed in VASP, given its energies by single points in our DFT code, corrected for its size, and set against HSE06's band edges", "program": "VASP 6.6.1 for the supercells' structures, with our DFT code for their energies, our DFT code for the band edges and the permittivity, and pydefect 0.10.1 for the correction", "known_error": "This sort of defect wasn't checked systematically, but donors' levels deeper than 0.1 eV were 0.4 eV from measured ones on average, and anion vacancies' 0.6 eV; formation energies were 0.5 eV off for Schottky and Frenkel pairs, nearly all in halides, and a like calculation of neutral oxygen vacancies was 0.8 eV off. All those tests but the oxygen vacancies' had VASP's energies for the supercells, and not our DFT code's. The cells weren't relaxed again in our DFT code, which would usually change the energies only slightly."}, "notes": ["Charges from +1 to −1 were calculated, in a supercell of 64 atoms whose images lie 11.6 Å apart. There, at one mean-value k-point, away from Γ, VASP relaxed ten defect structures with PBEsol, and then, with r²SCAN, the best at each charge that the defect held. A relaxation stops, often at its first step in the second functional, once it is predicted to gain under 4 meV more in the first or 8 meV in the second, and that gain is counted. One that runs out of steps may have up to 50 meV left. The size correction (after Kumagai and Oba) uses a static permittivity of 20 to 26 by axis.", "O₂ is taken as no richer than at 1000 K and 1 bar, and all else is at 0 K.", "Only the nearest neighbours are listed, so longer bonds may be left out."], "structure": {"origin_choice": 2, "cell": {"a": 4.09, "c": 9.109}, "sites": [["La", "2c", 0.25, 0.25, 0.3662], ["Zn", "2a", 0.75, 0.25, 0], ["As", "2c", 0.25, 0.25, 0.8314], ["O", "2b", 0.75, 0.25, 0.5]], "relaxed_in": "r²SCAN", "starting_structure": "a calculated one from the Materials Project"}, "values": {"host_band_gap_eV": 1.31, "stable_charges": [1, -1], "transition_levels": [{"charges": "+1/-1", "above_valence_band_eV": 0.79, "below_conduction_band_eV": 0.52}], "formation_energy_with_fermi_level_at_valence_band_top_eV": {"+1": 0.97, "-1": 2.55}, "formation_energy_with_fermi_level_in_mid_gap_eV": 1.63, "growth_for_these_energies": {"favours_the_defect": "most", "chemical_potentials_from_elements_at_0_K_eV": {"O": -3.27, "As": -0.77}, "in_equilibrium_with": ["elemental Zn", "solid La₂O₃ from the Materials Project", "solid ZnO from the Materials Project"]}, "opposite_growth": {"chemical_potentials_from_elements_at_0_K_eV": {"O": -4.31, "As": -0.16}, "in_equilibrium_with": ["solid LaZn₃As₃ (structure by analogy)", "solid LaAs from the Materials Project", "solid ZnAs₂ from the Materials Project"], "adds_to_formation_energy_eV": 1.66}}, "ground_state": {"method": "r²SCAN", "program": "our DFT code", "energy_above_hull_meV_per_atom": 0, "magnetic_order": "none"}, "notes_on_the_results": {"notes": ["Aligned by the mean electrostatic potential, HSE06's valence-band top lies 0.22 eV below r²SCAN's, and its conduction-band bottom 0.21 eV above r²SCAN's, whose gap is 0.88 eV with the supercell's settings. Unless it is said below, a deep level stays put while those edges move, so its depth changes by that edge's shift.", "The formation energies and levels are from single points in our DFT code with r²SCAN, at the same k-point, on the structures that VASP relaxed: the perfect cell's and the defect's at charges of +1, 0 and −1. The elements' energies are our DFT code's too, as the chemical potentials are. The structures, the spins and the orbitals that decide which states count are VASP's. So are r²SCAN's own gap and band edges above.", "The level (+1/−1) takes more than one electron at once (negative U), and there the charge 0 lies 0.51 eV higher by a hydrogen-like estimate.", "At a charge of +1, it has 4 Zn at 2.11 to 2.14 Å, where As had 4 Zn at 2.56 Å and 4 La at 3.41 Å (of which 4 La are now 3.90 to 3.93 Å away), and lies 0.8 Å off the site. At a charge of −1, it has 1 Zn at 1.93 Å and 2 La at 2.36 Å, where As had 4 Zn at 2.56 Å and 4 La at 3.41 Å (of which 2 La are now 4.13 Å away and 3 Zn are now 3.22 to 3.63 Å away), and lies 1.4 Å off the site.", "The remaining notes are on the crystal's structure and ground state.", "At its size, the gap in r²SCAN is typically 20 to 40% too narrow, by our tests, and can be under half the real one."]}, "run_times": {"this_property": ["Our DFT code, r²SCAN single point, 5 runs: from 7 s (8 atoms, 64 k-points) to 2.5 min (64 atoms, 1 k-point, spin-polarised) on 4 vCPUs, summing to 5.6 min.", "Our DFT code, HSE06 single point with band energies (8 atoms, 147 k-points, bands at 3 k-points): 74 s on 16 vCPUs (AMD EPYC).", "Our DFT code, r²SCAN single point with band energies (8 atoms, 128 k-points, bands at 4 k-points): 8 s on 4 vCPUs (AMD EPYC).", "Our DFT code, r²SCAN DFPT Γ-point phonons, permittivity and Born charges with their ground state (8 atoms, 144 k-points, 1,152-point k-mesh for the density and further k-points of its own for the field's response): 57 s on 16 vCPUs (AMD EPYC).", "pydefect, finite-size charge corrections, 9 runs: 2 to 3 s each on 4 vCPUs (AMD EPYC), summing to 19 s.", "Its runs, timed or not, include those on the perfect crystal, and any on an element, but not those behind its hull of competing phases."]}}